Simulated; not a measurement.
{"formula": "Li2SO4", "space_group": "P2_1/c", "property": "Seebeck coefficient against doping and temperature", "of": {"carriers": "holes"}, "method": {"name": "Boltzmann equation at a constant relaxation time, on r²SCAN's bands with spin–orbit coupling", "program": "The DFT code and BoltzTraP2 26.3.1", "known_error": "In our only tests with gaps over 1 eV in r²SCAN, on three oxides and TiCoSb, whose gaps reach 2.2 eV, it fell short of all 14 measured coefficients, typically by a third."}, "notes": ["BoltzTraP2 interpolated the bands from 114 k-points that symmetry leaves distinct, and misses further points near the edges by about 2 meV.", "Each mass is that of one parabolic band with as many holes and the same conductivity or Seebeck coefficient.", "The values without an axis are for grains of all orientations side by side. In so low a symmetry the axes are the conductivity's principal ones, which are found anew at each doping and temperature.", "While one sign of carrier conducts, the coefficient depends on how the relaxation time changes with energy, and not on its length. The second set of values has scattering in proportion to the density of states, which in doped crystals missed measurements by more, nearly always falling short, and sometimes had the wrong sign.", "Doping only moves the Fermi level in the static crystal's bands, which is crude at 10²¹ per cm³. Phonon drag and polarons are left out, and whether the crystal can be so doped or so heated isn't calculated.", "The remaining notes are on the crystal's structure and ground state.", "The gap in r²SCAN is typically 20 to 30% too narrow, by our tests."], "caution": "Some of these results are doubtful; see the notes after them.", "structure": {"cell": {"a": 8.441, "b": 4.949, "c": 8.208, "beta": 107.82}, "sites": [["Li", "4e", 0.1199, 0.0708, 0.2998], ["Li", "4e", 0.3713, 0.0762, 0.0621], ["S", "4e", 0.248, 0.5649, 0.1866], ["O", "4e", 0.1003, 0.0521, 0.7224], ["O", "4e", 0.2247, 0.6409, 0.6577], ["O", "4e", 0.2718, 0.0646, 0.5335], ["O", "4e", 0.3948, 0.5089, 0.3361]], "relaxed_in": "r²SCAN", "starting_structure": "a measured one from the Crystallography Open Database"}, "values": {"net_doping_per_cm3": [1e+18, 1e+19, 1e+20, 1e+21], "seebeck_coefficient_microvolt_per_K": {"300 K": [819, 620, 422, 225], "600 K": [881, 683, 485, 287], "900 K": [911, 712, 514, 315]}, "seebeck_coefficient_with_scattering_by_density_of_states_microvolt_per_K": {"300 K": [794, 595, 397, 202], "600 K": [873, 675, 476, 280], "900 K": [915, 717, 519, 321]}, "seebeck_coefficient_by_axis_microvolt_per_K": {"best conducting": {"300 K": [802, 604, 406, 207], "600 K": [861, 662, 464, 265], "900 K": [889, 691, 492, 294]}, "second": {"300 K": [815, 617, 418, 220], "600 K": [874, 676, 478, 332], "900 K": [949, 750, 552, 353]}, "third": {"300 K": [883, 685, 486, 287], "600 K": [928, 730, 531, 280], "900 K": [901, 702, 504, 305]}}, "conductivity_over_relaxation_time_1e18_per_ohm_m_s": {"300 K": [0.0017, 0.017, 0.17, 1.5], "600 K": [0.001, 0.01, 0.1, 1.0], "900 K": [0.00079, 0.0079, 0.079, 0.77]}, "conductivity_over_relaxation_time_by_axis_1e18_per_ohm_m_s": {"best conducting": {"300 K": [0.0028, 0.028, 0.28, 2.6], "600 K": [0.0015, 0.015, 0.15, 1.4], "900 K": [0.001, 0.01, 0.1, 1.0]}, "second": {"300 K": [0.0014, 0.014, 0.14, 1.3], "600 K": [0.00083, 0.0083, 0.083, 0.79], "900 K": [0.00074, 0.0074, 0.074, 0.73]}, "third": {"300 K": [0.00081, 0.0081, 0.081, 0.83], "600 K": [0.00079, 0.0079, 0.079, 0.79], "900 K": [0.0006, 0.006, 0.06, 0.59]}}, "fermi_level_below_the_valence_band_top_eV": {"300 K": [-0.2, -0.14, -0.08, -0.02], "600 K": [-0.45, -0.33, -0.21, -0.09], "900 K": [-0.71, -0.53, -0.35, -0.17]}, "conductivity_mass_in_electron_masses": {"300 K": [17, 17, 17, 18], "600 K": [27, 27, 27, 28], "900 K": [35, 35, 36, 36]}, "seebeck_mass_in_electron_masses": {"300 K": [12, 12, 12, 12], "600 K": [10, 10, 10, 9.9], "900 K": [8.4, 8.4, 8.4, 8.3]}, "highest_power_factor_over_relaxation_time_1e10_W_per_m_K2_s": {"300 K": 7.8, "600 K": 8.3, "900 K": 7.7}, "doping_at_that_power_factor_per_cm3": {"300 K": 1e+21, "600 K": 1e+21, "900 K": 1e+21}, "seebeck_coefficient_at_that_power_factor_microvolt_per_K": {"300 K": 225, "600 K": 287, "900 K": 315}, "gap_of_these_bands_eV": 6.93}, "ground_state": {"method": "r²SCAN", "program": "dft", "energy_above_hull_meV_per_atom": 0, "magnetic_order": "none"}, "notes_on_the_results": {"notes": ["The holes are so heavy that they may hop rather than move in bands, which the calculation assumes.", "The bands have a gap of 6.93 eV, against a gap of 6.93 eV without spin–orbit coupling.", "Within 0.3 eV of their top, the valence bands have maxima at the zone-boundary point k = (0.5, 0.5, 0) (one valley, shared by 2 bands), at the zone-boundary point k = (0, 0.5, 0.5) (one valley, shared by 2 bands, 0.07 eV lower), at the zone-boundary point k = (0.5, 0.5, −0.5) (one valley, 0.13 eV lower), at a point near k = (0.27, 0.39, −0.31) (one valley, 0.14 eV lower) and further off at other points. Here k is in the reciprocal axes of the conventional cell. Valleys with a barrier of under 15 meV between them count as one.", "The highest power factor is sought among the dopings of 10¹⁷ to 10²¹ per cm³ that give the coefficient the carriers' own sign, and leave the Fermi level within 0.5 eV of the gap. At 300, 600 and 900 K it is still rising at one of those limits.", "The remaining notes are on the crystal's structure and ground state.", "Only estimates put some other structures of this formula higher, so one may still be lower. They rest partly on a stored DFT result in the DFT code's r²SCAN+rVV10, shifted by a fit to the scale of the DFT code's r²SCAN, and partly on a structure that a learned potential relaxed, and DFT didn't."]}, "run_times": {"this_property": ["r²SCAN+SOC single point with band energies, 3 runs (28 atoms, 32 k-points): from 35 s (bands at 29 k-points) to 77 s (bands at 82 k-points) on 16 vCPUs (Intel Xeon), summing to 2.6 min.", "BoltzTraP2, band interpolation and Boltzmann transport (28 atoms, 14 bands, 114 irreducible k-points): 3 s on 4 vCPUs (AMD EPYC).", "BoltzTraP2, band interpolation and search for valleys (28 atoms, 14 bands, 114 irreducible k-points): 2 s on 4 vCPUs (AMD EPYC).", "Together these used 42 vCPU-minutes."]}}